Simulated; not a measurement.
{"formula": "Sc4Rh5Zn", "space_group": "P4/mmm", "property": "optical response and colour of a metal", "method": {"name": "r²SCAN", "program": "dft", "known_error": "In our tests on 21 metals, its reflectance near 633 nm missed the measured one by 4 percentage points in the median, but by 19 to 28 in copper, TiN and AuAl₂, and in an earlier test by 38 in VN."}, "notes": ["The spectrum is that of independent particles, without local fields or spin–orbit coupling. The free electrons' damping isn't calculated, but taken as 0.1 eV. The transitions between bands are smeared by 0.1 eV, and their lifetimes, which would smooth peaks and dips, are left out.", "A reflectance is a flat surface's at normal incidence, and the colour is that of its mirror reflection in daylight. They and ε are means over polarisations. The film is free-standing and has that mean ε, and the sunlight is AM1.5G. The sphere is far smaller than the wavelength, and a value for a range is a mean over photon energy. The dip is the lowest clear local minimum from 390 to 750 nm, and its place is only rough.", "The lowest plasmon is taken as the first energy at which ε₁ rises through zero with an ε₂ under 2, or under 5 if that zero is sharp. The strongest peak of energy loss can lie far higher. Over 8 eV ε₁ often grazes zero, so the plasmon can be many eV wide, and another zero could have counted. Its energy hasn't been tested against measurement."], "values": {"unscreened_plasma_energy_of_free_electrons_eV": 4.21, "least_unscreened_plasma_energy_over_polarisations_eV": 4.09, "polarisation_of_plasmon_and_onset": "none, as they are those of the mean ε", "lowest_plasmon_eV": 10.99, "interband_onset_eV": null, "reflectance_percent": {"450 nm": 34, "550 nm": 45, "633 nm": 55, "650 nm": 57}, "permittivity_at_633_nm": {"ε1": -4.9, "ε2": 12}, "dip_in_reflectance": {"wavelength_nm": 400, "reflectance_percent": 34}, "interband_ε2": {"0.5 eV": 72, "0.75 eV": 59, "1 eV": 46, "1.25 eV": 28, "1.5 eV": 20, "2 eV": 11, "3 eV": 8.8, "5 eV": 13}, "plasmonic_quality_−ε1/ε2_at_633_nm": 0.4, "colour_CIELAB": {"L*": 73, "a*": 4, "b*": 13, "C*": 14}, "sunlight_absorbed_by_an_opaque_piece_percent": 42, "daylight_through_a_10_nm_film_percent": 39, "width_of_hyperbolic_range_eV": 0.0, "absorption_of_a_small_sphere_in_water_um2_per_um3": {"400 to 700 nm": 21, "700 to 1350 nm": 5.3}, "mean_interband_ε2_from_800_to_2500_nm": 43}, "structure": {"cell": {"a": 3.182, "c": 15.639}, "sites": [["Sc", "2g", 0, 0, 0.1038], ["Sc", "2g", 0, 0, 0.3117], ["Rh", "1c", 0.5, 0.5, 0], ["Rh", "2h", 0.5, 0.5, 0.2054], ["Rh", "2h", 0.5, 0.5, 0.4097], ["Zn", "1b", 0, 0, 0.5]], "relaxed_in": "r²SCAN", "starting_structure": "a calculated one from the Open Quantum Materials Database"}, "ground_state": {"method": "r²SCAN", "program": "dft", "energy_above_hull_meV_per_atom": 16, "magnetic_order": "none"}, "notes_on_the_results": {"notes": ["The free electrons' plasma energy is 4.21 eV (4.1 across c and 4.4 along c). The mean ε₁ first rises through zero at 2.39 eV, but with an ε₂ of 9.5 that is too damped to count as a plasmon. The lowest zero that is sharp, or has little loss, is the plasmon at 10.99 eV.", "Up to 8 eV, the mean ε₂ of the transitions between bands has a local peak of 21 at 4.5 eV. It is already over 1 at 0.3 eV, the lowest energy that is looked at, so no onset is given. A clear window, in which it stays under 1 just above the plasmon, is looked for only where the plasmon lies under 5 eV.", "Between 0.5 and 5 eV, a small sphere of it in water absorbs with its most prominent peak at 2.56 eV, where its cross-section for each volume is 24 μm² per μm³ and ε is 0.56 + 8.5i for the polarisation that absorbs most. By 5 eV that cross-section has risen further, to 40. The sphere's plasmon needs ε₁ near −3.5 and a small ε₂.", "From 2.33 eV to 2.48 eV, ε₁ is negative for one polarisation and positive for another. But to count as hyperbolic it has to be larger in size than ε₂ in both, and no such range is 0.05 eV wide. Within that stretch it comes nearest at 2.37 eV, where ε is −0.63 + 9.9i across c and 0.68 + 9.0i along c."]}, "run_times": {"this_property": ["r²SCAN single point with independent-particle optics (10 atoms, 392 k-points, 164 bands, k·p interpolation between the k-points): 1.8 min on 4 vCPUs (AMD EPYC)."]}}